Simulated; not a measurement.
{"formula": "Ba2Pd4Sn3Sb", "space_group": "P-4m2", "property": "Mössbauer parameters", "of": {"nucleus": "121Sb"}, "method": {"name": "r²SCAN", "program": "dft", "known_error": "In our tests its isomer shifts missed 16 measured ones by 0.5 mm/s on average, and its quadrupole couplings missed 83 measured ones of various elements, three of them Sb's, by 10% in the median."}, "notes": ["The parameters are for atoms at rest. Velocities are for the γ ray of 37.13 keV. The coupling is eQVzz, for the ground level's tabulated quadrupole moment Q of −543 mb (Stone, IAEA, INDC(NDS)-0833, 2021).", "The isomer shift is against InSb, from the density at the nucleus by a straight line that is fitted to the measured shifts of 16 sites. In our tests that line put InSb itself at +0.47 mm/s, and not at zero. How well it ranks similar crystals hasn't been tested.", "Spin–orbit coupling is left out, which can move the gradients at and beside Sn and Sb. In our tests it moved some heavy elements' by next to nothing, and Bi's in Bi₂Se₃ by over half."], "structure": {"cell": {"a": 4.832, "c": 10.551}, "sites": [["Ba", "2g", 0, 0.5, 0.249], ["Pd", "1a", 0, 0, 0], ["Pd", "1b", 0.5, 0.5, 0], ["Pd", "2g", 0, 0.5, 0.6258], ["Sn", "1c", 0.5, 0.5, 0.5], ["Sn", "2g", 0, 0.5, 0.8867], ["Sb", "1d", 0, 0, 0.5]], "relaxed_in": "r²SCAN", "starting_structure": "a calculated one from the Alexandria database"}, "values": {"sites": {"Sb": {"isomer_shift_mm_per_s": 0.09, "quadrupole_coupling_mm_per_s": 8.83, "Vzz_1e21_V_per_m2": -20.1, "asymmetry": 0, "Vzz_axis": "along c"}}}, "ground_state": {"method": "r²SCAN", "program": "dft", "energy_above_hull_meV_per_atom": 18, "magnetic_order": "none"}, "notes_on_the_results": {"notes": ["By Löwdin's projections, Sb's valence shell holds 1.58 s and 3.40 p electrons, of which the p orbital along the axis of Vzz holds 1.27 electrons, and the two across it 1.07 each on average. These counts move charge from anions to cations, so they compare only between sites with like neighbours, and to about 0.03 electron. In our tests an imbalance of under 0.2 electron followed the gradient poorly. In a few test crystals an s electron was worth about −19 mm/s of shift, and a p electron +1."]}, "run_times": {"this_property": ["r²SCAN single point with electric field gradients, 2 runs (10 atoms): 19 s (768 k-points) and 35 s (1,620 k-points) on 16 vCPUs (AMD EPYC).", "r²SCAN single point (10 atoms, 384 k-points): 36 s on 4 vCPUs (AMD EPYC).", "Together these used 17 vCPU-minutes."]}}